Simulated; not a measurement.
{"material": "an amorphous solid of 80.0% TeO₂, 20.0% WO₃ by moles", "nominal_atomic_percent": {"O": 68.75, "Te": 25.0, "W": 6.25}, "how_its_cells_were_made": "The learned potential PET-MAD-S 1.6 cooled 6 melts of about 100 atoms (starting temperature 2700 to 3100 K) at 59 to 68 K/ps, with its pressure corrected to DFT's, to 45% of their starting temperature, and then to 300 K in a few ps. VASP, in r²SCAN+rVV10 without spin, then relaxed each glass's atoms and volume at 0 K. Springs kept the hot anions from pairing. So fast a quench leaves more disorder than a real glass has, and the composition may really crystallise or unmix.", "cell": "Number 5 of 6. One cell's values scatter about the glass's.", "atoms_in_the_cell": {"O": 68, "Te": 25, "W": 6}, "structure": {"method": "A learned potential's quench, last relaxed in r²SCAN+rVV10 by our DFT code.", "cubic_cell_side_angstrom": 11.521, "positions_angstrom": {"O": [[4.78, 1.89, 4.46], [2.66, 3.4, 5.8], [3.64, 4.87, 8.35], [6.2, 6.07, 7.86], [10.66, 3.75, 9.44], [8.36, 3.81, 11.21], [6.11, 9.77, 3.1], [3.1, 0.5, 6.02], [5.9, 1.26, 2.23], [1.64, 6.39, 7.07], [1.75, 10.39, 3.3], [8.05, 7.22, 5.97], [0.92, 0.83, 1.61], [10.52, 3.8, 5.74], [1.45, 11.18, 8.05], [7.8, 0.3, 4.12], [4.26, 4.64, 3.46], [4.39, 2.0, 10.41], [1.6, 1.24, 10.18], [7.97, 9.48, 10.79], [7.2, 8.43, 8.38], [11.0, 9.69, 9.33], [11.37, 2.77, 3.49], [1.31, 5.38, 9.67], [4.1, 7.38, 7.63], [5.25, 5.46, 1.07], [10.88, 8.69, 3.37], [8.09, 1.86, 7.97], [8.59, 1.94, 2.04], [10.71, 6.46, 5.22], [5.43, 10.35, 7.92], [0.33, 8.59, 7.04], [8.21, 6.61, 10.6], [1.87, 8.47, 1.65], [8.55, 5.16, 4.1], [6.72, 0.29, 9.89], [2.27, 1.6, 3.82], [10.72, 11.47, 11.31], [10.19, 6.45, 8.75], [5.03, 3.89, 6.08], [7.01, 3.95, 2.3], [1.89, 7.64, 4.3], [5.54, 1.71, 7.02], [2.22, 8.12, 9.32], [5.36, 9.5, 10.49], [6.66, 8.11, 1.02], [4.12, 9.71, 1.3], [4.15, 7.27, 2.59], [10.75, 2.74, 0.57], [8.32, 4.55, 8.55], [0.37, 1.51, 6.14], [10.65, 0.83, 8.86], [3.47, 2.04, 1.67], [10.51, 10.77, 6.66], [3.07, 2.23, 8.05], [3.34, 4.23, 0.02], [5.64, 6.37, 5.2], [3.18, 7.01, 11.47], [8.62, 9.96, 2.02], [10.59, 5.32, 11.41], [0.23, 6.04, 2.58], [8.45, 10.74, 8.51], [7.72, 3.6, 6.02], [1.63, 10.17, 10.87], [10.91, 0.02, 3.98], [8.34, 6.3, 1.72], [0.26, 7.74, 11.23], [5.66, 4.54, 9.95]], "Te": [[10.16, 9.21, 7.7], [9.25, 3.72, 1.31], [8.55, 0.88, 9.52], [8.54, 8.05, 0.38], [6.72, 3.23, 7.56], [3.31, 0.9, 9.37], [6.35, 7.64, 6.62], [1.48, 2.47, 2.34], [5.1, 3.58, 11.51], [0.31, 3.95, 10.91], [3.22, 8.92, 2.99], [1.75, 4.73, 7.99], [5.99, 9.92, 0.89], [7.89, 9.96, 3.71], [10.45, 2.03, 4.96], [0.09, 10.73, 2.45], [4.05, 5.27, 5.19], [4.8, 6.19, 9.18], [2.3, 8.19, 7.45], [3.42, 5.8, 1.5], [9.14, 5.23, 5.91], [4.03, 0.87, 3.04], [0.93, 11.18, 6.24], [7.01, 5.75, 2.9], [7.19, 2.05, 3.36]], "W": [[3.85, 2.11, 6.2], [1.82, 8.37, 11.23], [9.32, 5.34, 9.75], [0.19, 11.38, 9.93], [0.16, 7.19, 3.88], [6.58, 10.0, 9.16]]}}, "density": {"method": "The volume that VASP's r²SCAN+rVV10 gave after the learned potential's quench.", "known_error": "It was 4% from the measured density (root mean square) in 45 oxide glasses and dense films.", "g_per_cm3": 5.84}, "thermal_conductivity": {"method": "Calculated by the harmonic theory of Allen and Feldman, in r²SCAN+rVV10 without spin, by our plane-wave PAW DFT code. That relaxed the cell's atoms again at its volume, to 0.003 eV/Å, and found its force constants by perturbation theory, at 500 eV and Γ. They were interpolated to 4×4×4 wavevectors, with the long-ranged forces of the Born charges. A mode's diffusivity sums its couplings to the others by the heat flux, and we gave that sum's delta function a Gaussian's standard deviation of 0.97 meV, which is four spacings of the lower half of the modes. The modes have Bose–Einstein statistics, and the structure is frozen at every temperature. Anharmonicity, the long free paths of sound waves, any electrons' heat and a film's interfaces are left out.", "known_error": "It usually reads low, and it failed its check on films. For about 55 bulk oxide glasses at room temperature, it gave a median 0.8 of the measured value, and 0.65 to 1.1 for eight in ten. About a quarter of those were measured as diffusivities, which we multiplied by our own heat capacities. For 19 oxide and nitride films the median was 0.8 too, but that range was 0.5 to 1.6, and it predicted the changes between one laboratory's films no better than assuming none. In–Zn and In–Ga–Zn oxides read 0.45 to 0.75, and no oxide of Hf or Zr could be checked. Other temperatures are nearly unchecked, and the cold values can be much lower still, as Si₃N₄'s was at 100 K.", "cautions": ["Some of these results are doubtful; see the notes after them."], "at_300_k_w_per_m_k": 0.472, "along_x_y_and_z_at_300_k_w_per_m_k": [0.46, 0.511, 0.444], "by_temperature_w_per_m_k": {"100 K": 0.27, "150 K": 0.345, "200 K": 0.4, "250 K": 0.441, "300 K": 0.472, "400 K": 0.512, "500 K": 0.536, "600 K": 0.551}, "notes_on_the_results": {"cautions": ["In this cell, some interpolated modes away from Γ are imaginary, and are left out."]}}, "dielectric_response": {"method": "Perturbation theory in r²SCAN+rVV10 by our DFT code, on a shifted 2×2×2 mesh, with the ions' part from the harmonic modes at Γ. One soft mode can dominate that part in a cell.", "known_error": "These weren't themselves checked against measurements. In 356 oxide cells both constants were a median 2% above those of a method in VASP, whose static constant erred by about 25% against measured oxides. That one was 1.6 to 1.8 times too high for five of nine films with much La or Zr, and only 0.4 to 0.6 of the four highest measured constants, those of Nb₂O₅, SrTa₂O₆, LaLuO₃ and a bismuth borate.", "electronic_dielectric_constant": 4.43, "static_dielectric_constant": 26.8, "mean_born_charges_e": {"O": -2.12, "Te": 4.42, "W": 5.64}}, "run_times": ["r²SCAN+rVV10 relaxation, perturbation theory with a field and Allen–Feldman sums in our DFT code (99 atoms): 726 s on 16 vCPUs (AMD EPYC)."]}